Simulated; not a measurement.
{"formula": "LaAu3Ga2", "space_group": "C2/m", "property": "plasma frequency and Fermi velocity", "method": {"name": "r²SCAN", "program": "The DFT code and BoltzTraP2 26.3.1", "known_error": "In our tests on 28 metals, its plasma frequencies missed the measured ones by 13% in the median and were mostly too high, most of all in the magnets Fe and FeSn, at 1.7 and 2.6 times the measured."}, "notes": ["BoltzTraP2 interpolated the bands from 5126 irreducible k-points. The sums over the Fermi surface are at 300 K, without spin–orbit coupling. The plasma frequency is Drude's, unscreened. All electrons are taken to have one mean free path λ, which isn't calculated. Correlations that make electrons heavier are left out."], "values": {"plasma_frequency_eV": 3.99, "rms_fermi_velocity_1e5_m_per_s": 5.04, "resistivity_times_mean_free_path_1e-16_ohm_m2": 17.0, "lowest_plasma_frequency_eV": 3.21, "highest_plasma_frequency_eV": 4.79, "resistivity_times_mean_free_path_along_best_axis_1e-16_ohm_m2": 12.4, "resistivity_times_mean_free_path_along_worst_axis_1e-16_ohm_m2": 24.0}, "structure": {"cell": {"a": 16.885, "b": 4.419, "c": 7.496, "beta": 117.17}, "sites": [["La", "4i", 0.1507, 0, 0.2218], ["Au", "4i", 0.0349, 0, 0.7081], ["Au", "4i", 0.3193, 0, 0.0634], ["Au", "4i", 0.3792, 0, 0.4929], ["Ga", "4i", 0.191, 0, 0.7063], ["Ga", "4i", 0.4878, 0, 0.1518]], "relaxed_in": "r²SCAN", "starting_structure": "a calculated one from the Alexandria database"}, "ground_state": {"method": "r²SCAN", "program": "dft", "energy_above_hull_meV_per_atom": 58, "magnetic_order": "none"}, "notes_on_the_results": {"notes": ["The plasma frequency is 4.79 eV along b, 3.82 at 25° from the normal to the bc plane and 3.21 at 19° from [10−1], with a root mean square of 3.99. On their own k-mesh, these sums have 0.50 states per eV and atom at the Fermi level.", "The resistivity times λ is 12.4 × 10⁻¹⁶ Ω m² along b, 18.5 at 30° from the normal to the bc plane and 24.0 at 15° from [10−1], with a harmonic mean of 17.0.", "The remaining notes are on the crystal's structure and ground state.", "Another structure of this formula, one from Alexandria in space group C2/m too but with its atoms arranged differently, lies 45 meV per atom below the crystal."]}, "run_times": {"this_property": ["r²SCAN single point with band energies, 14 runs (12 atoms, 192 k-points): from 20 s (bands at 112 k-points) to 1.8 min (bands at 1,025 k-points) on 16 vCPUs (Intel Xeon), summing to 14 min.", "BoltzTraP2, band interpolation and Boltzmann transport, 4 runs (12 atoms, 7 bands): from 3 s (112 irreducible k-points) to 12 s (1,690 irreducible k-points) on 4 vCPUs (AMD EPYC), summing to 25 s.", "BoltzTraP2, band interpolation and Boltzmann transport (12 atoms, 7 bands, 5,126 irreducible k-points): 63 s on 32 vCPUs (AMD EPYC).", "Together these used 4.3 vCPU-hours."]}}